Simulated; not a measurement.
{"formula": "Sc2PtAl", "space_group": "Pmm2", "property": "plasma frequency and Fermi velocity", "method": {"name": "r²SCAN", "program": "The DFT code and BoltzTraP2 26.3.1", "known_error": "In our tests on 28 metals, its plasma frequencies missed the measured ones by 13% in the median and were mostly too high, most of all in the magnets Fe and FeSn, at 1.7 and 2.6 times the measured."}, "notes": ["BoltzTraP2 interpolated the bands from 462 irreducible k-points. The sums over the Fermi surface are at 300 K, without spin–orbit coupling. The plasma frequency is Drude's, unscreened. All electrons are taken to have one mean free path λ, which isn't calculated. Correlations that make electrons heavier are left out."], "structure": {"cell": {"a": 3.315, "b": 4.601, "c": 4.839}, "sites": [["Sc", "1a", 0, 0, 0], ["Sc", "1b", 0, 0.5, 0.4313], ["Pt", "1c", 0.5, 0, 0.5453], ["Al", "1d", 0.5, 0.5, 0.906]], "relaxed_in": "r²SCAN", "starting_structure": "a calculated one from the Alexandria database"}, "values": {"plasma_frequency_eV": 3.82, "rms_fermi_velocity_1e5_m_per_s": 5.38, "resistivity_times_mean_free_path_1e-16_ohm_m2": 18.7, "lowest_plasma_frequency_eV": 2.06, "highest_plasma_frequency_eV": 5.22, "resistivity_times_mean_free_path_along_best_axis_1e-16_ohm_m2": 10.9, "resistivity_times_mean_free_path_along_worst_axis_1e-16_ohm_m2": 59.3}, "ground_state": {"method": "r²SCAN", "program": "dft", "energy_above_hull_meV_per_atom": 75, "magnetic_order": "none"}, "notes_on_the_results": {"notes": ["The plasma frequency is 5.22 eV along a, 3.50 along b and 2.06 along c, with a root mean square of 3.82. On their own k-mesh, these sums have 0.36 states per eV and atom at the Fermi level.", "The resistivity times λ is 10.9 × 10⁻¹⁶ Ω m² along a, 19.3 along b and 59.3 along c, with a harmonic mean of 18.7."]}, "run_times": {"this_property": ["r²SCAN single point with band energies, 3 runs (4 atoms, 576 k-points): from 14 s (bands at 462 k-points) to 26 s (bands at 320 k-points) on 4 vCPUs (Intel Xeon), summing to 60 s.", "BoltzTraP2, band interpolation and Boltzmann transport, 2 runs (4 atoms, 4 bands): 6 s (462 irreducible k-points) and 7 s (176 irreducible k-points) on 4 vCPUs (AMD EPYC).", "Together these used 4.9 vCPU-minutes."]}}